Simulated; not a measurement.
{"formula": "K5CuO2S", "space_group": "P4/mmm", "property": "band gap", "method": {"name": "HSE06, without phonons or spin–orbit coupling, but for the values that name the coupling", "program": "dft", "known_error": "In our tests on 80 compounds of Cu or Ag, HSE06 missed the measured gap by 0.35 eV on average, and was usually too narrow."}, "notes": ["The remaining notes are on the crystal's structure and ground state.", "r²SCAN binds monovalent Cu in oxides too weakly against divalent Cu and the metal, by about 0.1 eV for each Cu atom in our test against measurement. So it makes Cu₂O unstable against CuO and Cu, though the real one is stable."], "values": {"band_gap_eV": 2.75, "gap_type": "indirect", "valence_top_at": "Z", "conduction_bottom_at": "Γ", "least_direct_gap_eV": 2.79, "least_direct_gap_at": "Γ", "band_gap_with_spin_orbit_eV": 2.72}, "structure": {"cell": {"a": 5.177, "c": 8.696}, "sites": [["K", "1a", 0, 0, 0], ["K", "4i", 0, 0.5, 0.2497], ["Cu", "1b", 0, 0, 0.5], ["O", "2g", 0, 0, 0.2954], ["S", "1c", 0.5, 0.5, 0]], "relaxed_in": "r²SCAN+rVV10", "starting_structure": "a calculated one, made by putting other elements into a structure from the Materials Project or the Crystallography Open Database and relaxing it with the learned potential PET-OMat"}, "ground_state": {"method": "r²SCAN+rVV10", "program": "dft", "energy_above_hull_meV_per_atom": 4, "band_gap_eV": 1.47, "magnetic_order": "none"}, "notes_on_the_results": {"notes": ["The gap with spin–orbit coupling is HSE06's, less the 0.03 eV that the coupling takes from the gap in r²SCAN on this structure."]}, "run_times": {"this_property": ["HSE06 single point (9 atoms, 64 k-points): 13 s on 16 vCPUs (AMD EPYC).", "r²SCAN single point, 2 runs (9 atoms): 6 s (75 k-points) and 8 s (150 k-points) on 4 vCPUs (AMD EPYC).", "r²SCAN single point with band energies, 2 runs (9 atoms, 75 k-points): 6 s (bands at 16 k-points) and 13 s (bands at 46 k-points) on 4 vCPUs (AMD EPYC).", "r²SCAN+SOC single point with band energies (9 atoms, 75 k-points, with a search for the band edges over many further k-points): 7 s on 16 vCPUs (AMD EPYC).", "Together these used 7.5 vCPU-minutes.", "Of these, the runs added for a study of the band edges with spin–orbit coupling (methods run: r²SCAN, r²SCAN+SOC) used 4.1 vCPU-minutes.", "A calculation may also rest on runs that weren't added for it."]}}